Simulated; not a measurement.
{"series": "XPS lines: the passivants of one O vacancy (at O134, a vacancy of O) in a stack of amorphous Al₂O₃ on amorphous InGaZnO₄, by the passivant", "what_changes": "the passivant. The atom with the hole differs too, as each member says", "about": "These values are gathered from the members' own records, and the series may have further members that aren't given here. A pair of members is compared in the methods that have both. The methods disagree on it if two put it in opposite orders, each by more than any stated margin, and it's otherwise too close to tell if one is within that margin. Signs are counted likewise. A percentage is null where the mean size is within the margin. Agreement between methods doesn't show that they're right.", "quantities": [{"quantity": "the change that the defect makes in an atom's Al 2p binding energy, in eV, with the defect in charge 0", "methods_and_checks": ["XPS binding energies by ΔSCF in VASP 6.6.1, with plane waves to 420 eV and PAW potentials, in the screened hybrid HSE06, the meta-GGA r²SCAN and the GGA PBEsol, each self-consistent. A binding energy is the total energy with one core electron taken from one atom, less the ground state's, with the atoms held. The valence electrons relax about the hole. The hole is spherical and has no spin, and the other core electrons are frozen, so there are no multiplets, spin–orbit splittings, satellites or widths. The structures were relaxed beforehand in our DFT code's HSE06. The runs have the one k-point (¼, ¼, ¼). The electron leaves the cell, and the hole's periodic images are removed by this study's own solution of Komsa and Pasquarello's model, with the layers' calculated optical permittivities. That leaves a lone hole at its nearest interface, with the thick layer on each side going on for ever, and with any layer of under 8.5 Å between them as it is. No layer has free carriers. The defect has the lowest form that a search found near its site, from starts that were built by rule or proposed by learned potentials. It's named as it was built, and its bonds show what it became. Only a few of the added and near atoms have a hole. Most near ones were picked for a bond to an added atom or for the largest change of their potential in our DFT code, so they aren't typical. Each charge has the spin that a search for lower electronic states found in our DFT code, and keeps it with the hole. Of the charges that stayed at the defect, those given are up to three that HSE06 has lowest as the Fermi level crosses the upper half of the gap of amorphous InGaZnO₄, with the one at its top, and the neutral one of a bare O vacancy. None under −4 was tried, and those over +4 only for some impurities and added protons. The defect's own images are removed by that model too, with static permittivities, and its cell is lined up with the clean stack at the far atoms. Each binding energy is calculated as a difference from the same line in a gas, and put on an absolute scale by the measured Al 2p at 79.33 eV in Al(C₅H₇O₂)₃ (as given in Schaaf, Lawrence Berkeley Laboratory preprint LBL-4176, 1975, on an old scale that is probably about 0.2 eV low). A shift uses no measured value. The valence edge of amorphous InGaZnO₄ is its bulk's, at the layer's middle in the clean stack, in each functional's own bands, and a crystal's includes spin–orbit coupling. Its distance from this cell's last filled level is our DFT code's, with r²SCAN's for PBEsol. A measurement from the Fermi level is higher by that level's height over the edge. Against measurements, this study's HSE06 values (r²SCAN's at metals) were off on average by 0.32 eV (28.4%) in 55 shifts of atoms at interfaces or defects (with the right sign in 50 of the 51 of 0.3 eV or more), 0.33 eV (12.1%) in 16 shifts between layers (with the right sign in 16 of the 16 of 0.3 eV or more) and 0.42 eV (42% of a typical shift of 1 eV) in 38 lines counted from another element's or from a metal's Fermi level. Our marks are 25% with nine right signs in ten for each of the first two groups, and 0.5 eV for the third. By those, the first misses. Without GeO₂'s values, whose miss led us to change Ge's PAW file, the first group was 0.29 eV (26.6%) off, and the first misses. 49 more measured values have no calculated one. A measured peak's assignment to a bonding is itself often inferred, and some were measured on another shell, as Ga's and Ge's 3d. As a test of the frozen core, HSE06's shifts between gas molecules were set against all-electron ΔSCF in PySCF: Al 2p was, on average over 2 shifts, 0.15 eV (12%) off. Each value is one atom's, in one small model, and atoms of one bonding differ by a few tenths of an eV in a glass. The core is frozen but for the hole."], "members": [{"member": "a vacancy of O, with 2 Cl (built at O134), 0.4 Å into the amorphous InGaZnO₄ from interface 1: Al179, bonded to the added Cl, with bonds to four O and one Cl", "note": "With the defect in charge 0, 7 bonds beyond the defect's own atoms have formed or broken, so the changes include a rearrangement of the stack."}, {"member": "a vacancy of O, with 2 F (built at O134), 0.5 Å into the amorphous Al₂O₃ from interface 1: Al179, 3.4 Å from the defect's centre, with bonds to four O", "note": "With the defect in charge 0, Al179 lies 1.7 Å from its own site in the clean stack; 14 bonds beyond the defect's own atoms have formed or broken, so the changes include a rearrangement of the stack.", "r²SCAN": 0.1}]}, {"quantity": "the change that the defect makes in an atom's O 1s binding energy, in eV, with the defect in charge 0", "methods_and_checks": ["XPS binding energies by ΔSCF in VASP 6.6.1, with plane waves to 420 eV and PAW potentials, in the screened hybrid HSE06, the meta-GGA r²SCAN and the GGA PBEsol, each self-consistent. A binding energy is the total energy with one core electron taken from one atom, less the ground state's, with the atoms held. The valence electrons relax about the hole. The hole is spherical and has no spin, and the other core electrons are frozen, so there are no multiplets, spin–orbit splittings, satellites or widths. The structures were relaxed beforehand in our DFT code's HSE06. The runs have the one k-point (¼, ¼, ¼). The electron leaves the cell, and the hole's periodic images are removed by this study's own solution of Komsa and Pasquarello's model, with the layers' calculated optical permittivities. That leaves a lone hole at its nearest interface, with the thick layer on each side going on for ever, and with any layer of under 8.5 Å between them as it is. No layer has free carriers. The defect has the lowest form that a search found near its site, from starts that were built by rule or proposed by learned potentials. It's named as it was built, and its bonds show what it became. Only a few of the added and near atoms have a hole. Most near ones were picked for a bond to an added atom or for the largest change of their potential in our DFT code, so they aren't typical. Each charge has the spin that a search for lower electronic states found in our DFT code, and keeps it with the hole. Of the charges that stayed at the defect, those given are up to three that HSE06 has lowest as the Fermi level crosses the upper half of the gap of amorphous InGaZnO₄, with the one at its top, and the neutral one of a bare O vacancy. None under −4 was tried, and those over +4 only for some impurities and added protons. The defect's own images are removed by that model too, with static permittivities, and its cell is lined up with the clean stack at the far atoms. Each binding energy is calculated as a difference from the same line in a gas, and put on an absolute scale by the measured O 1s at 539.9 eV in H₂O (as given in Huang, J. Chem. Theory Comput., 20, 7990, 2024). A shift uses no measured value. The valence edge of amorphous InGaZnO₄ is its bulk's, at the layer's middle in the clean stack, in each functional's own bands, and a crystal's includes spin–orbit coupling. Its distance from this cell's last filled level is our DFT code's, with r²SCAN's for PBEsol. A measurement from the Fermi level is higher by that level's height over the edge. Against measurements, this study's HSE06 values (r²SCAN's at metals) were off on average by 0.32 eV (28.4%) in 55 shifts of atoms at interfaces or defects (with the right sign in 50 of the 51 of 0.3 eV or more), 0.33 eV (12.1%) in 16 shifts between layers (with the right sign in 16 of the 16 of 0.3 eV or more) and 0.42 eV (42% of a typical shift of 1 eV) in 38 lines counted from another element's or from a metal's Fermi level. Our marks are 25% with nine right signs in ten for each of the first two groups, and 0.5 eV for the third. By those, the first misses. Without GeO₂'s values, whose miss led us to change Ge's PAW file, the first group was 0.29 eV (26.6%) off, and the first misses. 49 more measured values have no calculated one. A measured peak's assignment to a bonding is itself often inferred, and some were measured on another shell, as Ga's and Ge's 3d. Of the shifts in the first two groups, O's 12 were 0.50 eV (32.1%) off. As a test of the frozen core, HSE06's shifts between gas molecules were set against all-electron ΔSCF in PySCF: O 1s was, on average over 15 shifts, 0.02 eV (1%) off. Each value is one atom's, in one small model, and atoms of one bonding differ by a few tenths of an eV in a glass. The core is frozen but for the hole."], "members": [{"member": "a vacancy of O, with 2 Cl (built at O134), 0.4 Å into the amorphous InGaZnO₄ from interface 1: O246, 4.3 Å from the defect's centre, with bonds to one Al, one Ga and one Zn", "note": "With the defect in charge 0, 7 bonds beyond the defect's own atoms have formed or broken, so the changes include a rearrangement of the stack."}, {"member": "a vacancy of O, with 2 F (built at O134), 0.5 Å into the amorphous Al₂O₃ from interface 1: O112, 3.1 Å from the defect's centre, with bonds to one Al, one In and one Zn", "note": "With the defect in charge 0, Al179 lies 1.7 Å from its own site in the clean stack; 14 bonds beyond the defect's own atoms have formed or broken, so the changes include a rearrangement of the stack."}]}]}